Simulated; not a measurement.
{"formula": "Tl4Sc3NpSe8", "space_group": "R-3m", "property": "orbital make-up of the electronic states", "method": {"name": "r²SCAN+rVV10, with Löwdin's projections of the states", "program": "our DFT code", "known_error": "In our tests on 61 crystals, our DFT code and VASP agreed within 0.05 eV on a centre and 1 point on a share nine times in ten, but another choice of orbitals often changes a share by 10 to 60% of itself, and typically moves a centre by 0.1 eV, or by 0.3 for an early metal's d and 0.7 for a metal's p."}, "notes": ["Our DFT code projects the states on free atoms' orbitals, made orthogonal by Löwdin's method, and our own script averages over energy, so counts and shares are approximate.", "The remaining notes are on the crystal's structure and ground state.", "A partly filled 5f shell has several states in r²SCAN, and a calculation can end in one that is up to 0.1 eV per atom above the lowest, with another gap and another ranking of the magnetic orders.", "The ground state's moments on neptunium are the spins alone, without the orbital moments that spin–orbit coupling brings. The real moments on neptunium, and their order, may be quite different, or they may vanish.", "r²SCAN puts the filled 5f levels of neptunium too high and the empty ones too low, so the real gap may be much wider than r²SCAN's.", "r²SCAN+rVV10 can choose the wrong magnetic order, or give one to a crystal that really has none."], "caution": "The crystal's structure or ground state is in some doubt; see the notes after the results.", "structure": {"cell": {"a": 8.037, "c": 22.955}, "sites": [["Tl", "3a", 0, 0, 0], ["Tl", "9e", 0.5, 0, 0], ["Sc", "9d", 0.5, 0, 0.5], ["Np", "3b", 0, 0, 0.5], ["Se", "6c", 0, 0, 0.2315], ["Se", "18h", 0.1585, 0.8415, 0.0998]], "relaxed_in": "r²SCAN+rVV10", "starting_structure": "a calculated one from the Alexandria database"}, "values": {"filled_shells": null, "shares_of_the_band_edges_percent": null}, "ground_state": {"method": "r²SCAN+rVV10", "program": "our DFT code", "energy_above_hull_meV_per_atom": 15, "magnetic_order": "antiferromagnetic", "kind_of_order_is_decided_in_this_method": false}, "notes_on_the_results": {"notes": ["A run for this analysis departs from the ground state's: the gap between the same k-points is 0.00 eV in place of 0.78. So one of the two isn't converged, or they are in different states. For that reason its figures, which follow, don't count as the crystal's values. Filled states per atom, of the shells that this analysis covers, with their centre, and in brackets their mean energies around the 10% and the 90% mark: Tl 6s, 1.9 electrons at −6.15 eV (−7.73 to −2.66); Tl 6p, 1.0 electrons at −6.19 eV (−14.06 to −3.02); Sc 3d, 1.7 electrons at −3.81 eV (−9.31 to −1.80); Np 6d, 2.1 electrons at −5.50 eV (−14.14 to −2.81); Np 5f, 4.8 electrons at −1.13 eV (−2.54 to −0.15); Se 4p, 4.6 electrons at −3.86 eV (−5.70 to −2.54). Energies are from the valence-band top, and states are counted down to −12 eV, or −17 for Tl 6s, Tl 6p, Sc 3d, Np 6d and Se 4p. A shell may have gaps between its marks, and a little weight in a distant band can pull either one far out. The d shells of Sc and Np are wide enough to take in part of their neighbours' states, so their counts can be too high. In reality the 5f states of Np are much changed by spin–orbit coupling and by correlation, which are left out, so their figures are only a rough guide.", "A run for this analysis departs from the ground state's: the gap between the same k-points is 0.00 eV in place of 0.78. So one of the two isn't converged, or they are in different states. For that reason its figures, which follow, don't count as the crystal's values. States within 0.3 eV of the valence-band top: 70% Np 5f, 16% Sc 3d, 5% Tl 6p, 4% Se 4p, 2% Np 6d and 3% in other orbitals. The highest filled state itself is 68% Sc 3d, 12% Np 6d, 7% Se 4p, 5% Tl 6p and 8% in other orbitals. The d shells of Sc and Np are wide enough to take in part of their neighbours' states, so their shares can be too high. States within 0.3 eV of the conduction-band bottom: 52% Sc 3d, 15% Np 5f, 13% Tl 6p, 8% Se 4p, 5% Np 6d and 7% in other orbitals. The lowest empty state itself is 71% Sc 3d, 12% Np 6d, 6% Se 4p, 3% Tl 6p and 7% in other orbitals. The analysis covers only Tl 6s, Tl 6p, Sc 3d, Np 6d, Np 5f and Se 4p, so any other shell, such as the s of Sc and Np, counts among the other orbitals, however large its part. In reality the 5f states of Np are much changed by spin–orbit coupling and by correlation, which are left out, so their figures are only a rough guide.", "The remaining notes are on the crystal's structure and ground state.", "The magnetic order is undecided, since the states that were compared may fill their orbitals differently."]}, "run_times": {"this_property": ["Our DFT code, r²SCAN+rVV10 single point with density of states, 2 runs (32 atoms, 8×8×8 k-mesh for the density of states, spin-polarised): 12 min (5×5×5 k-mesh) and 16 min (6×6×6 k-mesh) on 16 vCPUs (Intel Xeon)."]}}